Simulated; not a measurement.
{"formula": "Sr2SnS4", "space_group": "Ama2", "property": "point defect", "of": {"defect": "interstitial Sn"}, "method": {"name": "r²SCAN+rVV10 supercell at one k-point, searched from several starting structures in PBEsol, corrected for its size, and set against HSE06's band edges", "program": "VASP 6.6.1, with our DFT code for the band edges and the permittivity, and pydefect 0.10.1 for the correction"}, "notes": ["Charges from +4 to −4 were calculated, in a supercell of 56 atoms whose images lie 12.3 Å apart. There, at one mean-value k-point, away from Γ, VASP relaxed 29 defect structures with PBEsol, and then, with r²SCAN+rVV10, the best at each charge that the defect held. A relaxation stops, often at its first step in the second functional, once it is predicted to gain under 4 meV more in the first or 8 meV in the second, and that gain is counted. One that runs out of steps may have up to 50 meV left. The size correction (after Kumagai and Oba) uses a static permittivity of 10.5 to 11.2 by axis.", "Each charge's spin was chosen at a k-point that splits degenerate levels, and in PBEsol unless another came close there, so a higher one may be the true one. Only its likeliest places were calculated, so a lower one may have been missed. Only the nearest neighbours are listed, so longer bonds may be left out.", "The remaining notes are on the crystal's structure and ground state.", "The gap in r²SCAN+rVV10 is typically 20 to 30% too narrow, by our tests."], "caution": "Some of these results are doubtful; see the notes after them.", "structure": {"cell": {"a": 9.981, "b": 10.312, "c": 7.269}, "sites": [["Sr", "4a", 0, 0, 0], ["Sr", "4b", 0.25, 0.1912, 0.4607], ["Sn", "4b", 0.25, 0.2773, 0.9725], ["S", "4b", 0.25, 0.0701, 0.8145], ["S", "4b", 0.25, 0.4396, 0.7378], ["S", "8c", 0.0546, 0.2742, 0.1646]], "relaxed_in": "r²SCAN+rVV10", "starting_structure": "a measured one from the Crystallography Open Database"}, "values": {"stable_charges": null, "transition_levels": null, "formation_energy_with_fermi_level_at_valence_band_top_eV": null, "formation_energy_with_fermi_level_in_mid_gap_eV": null}, "ground_state": {"method": "r²SCAN+rVV10", "program": "our DFT code", "energy_above_hull_meV_per_atom": 20, "magnetic_order": "none"}, "notes_on_the_results": {"notes": ["The band edges are HSE06's, by our DFT code, 3.6 eV apart. Aligned by the mean electrostatic potential, HSE06's valence-band top lies 0.39 eV below r²SCAN+rVV10's, and its conduction-band bottom 0.17 eV above r²SCAN+rVV10's, whose gap is 3.05 eV with the supercell's settings. These values leave out spin–orbit coupling, which narrows the ground state's gap by 0.02 eV. Unless it is said below, a deep level stays put while those edges move, so its depth changes by that edge's shift.", "The defect's levels aren't settled, since at a charge of −3 and −4 the whole cell rearranged. Started from the same rearrangement, the perfect supercell gains nothing that matters in PBEsol, so the rearrangement is the defect's own, and reaches too far for this cell.", "The study goes on without counting those runs of the defect, so none of the numbers below is settled. That leaves no calculated state at a charge of −3 and −4, though one there may be stable. It may lie far lower, so any formation energy below may be far too high, and any charge beyond those that were calculated is a guess. As the Fermi level rises through the gap, the defect's charge goes from +4 to +2, then 0, then −2. (+4/+2) lies 0.18 eV above the valence-band top and 3.43 eV below the conduction-band bottom. It takes more than one electron at once (negative U), and there the charge +3 lies 0.18 eV higher. (+2/0) lies 2.21 eV above the valence-band top and 1.40 eV below the conduction-band bottom. It takes more than one electron at once (negative U), and there the charge +1 lies 0.11 eV higher. (0/−2) lies 2.54 eV above the valence-band top and 1.07 eV below the conduction-band bottom. It takes more than one electron at once (negative U), and there the charge −1 lies 0.10 eV higher.", "At a charge of +2, it has 4 S at 2.70 to 2.79 Å. At a charge of +4, it has 6 S at 2.51 to 2.83 Å, and 2 S atoms have moved 1.0 Å towards it. At a charge of 0, it has 3 S at 2.53 to 3.05 Å and 1 Sn at 2.93 Å, and one S atom has moved 1.0 Å away from it. At a charge of −2, it has 2 S at 2.55 Å and 1 Sn at 2.80 Å, and 2 S atoms have moved 1.2 to 1.3 Å off their sites.", "Formation energy, not settled: 1.37 eV with the Fermi level in mid-gap (−2.60 eV at the valence-band top and 0.04 eV at the conduction-band bottom), under the conditions of growth that favour the defect most, with a chemical potential, counted from the element at 0 K, of −0.42 eV for Sn, in equilibrium with solid SrS from the Materials Project, solid SrSnS₃ from the Materials Project and solid SrSnS₂ (structure by analogy). Under the conditions that favour it least, it costs 0.72 eV more. Where the energy is below zero, the defect would form until it had moved the Fermi level. These energies put the crystal 20 meV per atom above its competing phases of other formulas, which is within the functional's error, so it is taken as level with them, which narrows the chemical potentials' range or fixes them.", "At a charge of 0 the defect can capture a hole from the valence-band top, which frees 2.10 eV. Its luminescence isn't settled, since its levels aren't, so these numbers are only for information. The atoms then move, by 14.5 amu^½ Å in mass-weighted distance, and give 1.17 eV to phonons, so the emission peaks at 0.93 eV. Of that relaxation, 0.21 eV is the correction for the cell's size, mostly for the ions' polarisation beyond it. The motion and its forces are only those within the cell. By the forces that set off that motion, the phonons' mean energy is 17 meV, and so the Huang–Rhys factor is 70. That makes the band 0.33 eV wide at half its height in the cold, and 0.59 eV at 300 K. The two states' parabolas cross 0.18 eV up, which is the classical barrier to capture without light. Any error in HSE06's gap passes into these energies. This capture is at the level (+1/0), 2.10 eV above the valence-band top and 1.51 eV below the conduction-band bottom. That isn't among the levels above, since the state at a charge of +1 misses being stable by 0.11 eV where it comes nearest. In that state, with one unpaired electron and 60% of the atoms' spin on one Sn, it has 4 S at 2.74 to 3.28 Å.", "At a charge of −2, −3 and −4 at least one starting structure didn't settle, or rearranged the whole cell, and is left out. That near the valence-band top, and at so high a charge, (+4/+2) may not lie in the gap at all, given the error of the correction for the cell's size.", "These further numbers aren't settled. States at a charge of −3 and −4 aren't counted, since the whole cell rearranged. If they are counted, then by r²SCAN+rVV10's own states, at +4, +3, +2, +1, 0, −1, −2, −3 and −4, (−2/−4) lies 0.56 eV below the conduction-band bottom, and the uncounted state at a charge of −3 misses being stable by 0.29 eV."], "on_the_method": {"known_error": "This sort of defect wasn't checked systematically, but donors' levels deeper than 0.1 eV were 0.4 eV from measured ones on average, and anion vacancies' 0.6 eV; formation energies were 0.5 eV off for Schottky and Frenkel pairs, nearly all in halides, and a like calculation of neutral oxygen vacancies was 0.8 eV off."}}, "run_times": {"this_property": ["Our DFT code, r²SCAN single point, 2 runs (14 atoms): 14 s (32 k-points) and 26 s (108 k-points) on 4 vCPUs (AMD EPYC).", "Our DFT code, r²SCAN single point with band energies (14 atoms, 32 k-points, bands at 55 k-points): 16 s on 16 vCPUs (AMD EPYC).", "Our DFT code, r²SCAN single point with band energies (14 atoms, 32 k-points, bands at 15 k-points): 21 s on 4 vCPUs (AMD EPYC).", "Our DFT code, HSE06 single point with band energies (14 atoms, 18 k-points, bands at 2 k-points): 54 s on 16 vCPUs (AMD EPYC).", "Our DFT code, r²SCAN single point with band energies (14 atoms, 63 k-points, bands at 4 k-points): 15 s on 4 vCPUs (AMD EPYC).", "Our DFT code, r²SCAN DFPT Γ-point phonons, permittivity and Born charges with their ground state (14 atoms, 32 k-points, further k-points of its own for the field's response): 35 s on 16 vCPUs (AMD EPYC).", "pydefect, finite-size charge corrections, 35 runs: 1 to 3 s each on 4 vCPUs (AMD EPYC), summing to 73 s.", "Its runs, timed or not, include those on the perfect crystal, and any on an element, but not those behind its hull of competing phases."]}}